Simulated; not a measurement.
{"property": "binding energies and charge levels of a defect pair", "host": "zinc-blende GaSb", "formula": "GaSb", "space_group": "F-43m", "defect": "Be on a site of Ga next to Zn on a site of Ga", "symbol": "Be_Ga–Zn_Ga", "method": "The defects' values and the gaps are calculated by DFT, and not measured. The main ones are the hybrid HSE06's, with r²SCAN's beside them where those were obtained. The program is the DFT code, a plane-wave PAW code, at 420 eV, with one mean-value k-point in each supercell. In every functional the cell is held at r²SCAN's lattice, and the host's sites and the distances between them are r²SCAN's. At each charge r²SCAN relaxed many starts in the small cell (sites, bonds made or broken, spins and random moves), and the best of those in the main cell. HSE06 then relaxed the best few at the charges that might be stable, with further starts where a carrier might settle on one atom. In the main cell the lowest states' energies add r²SCAN's change from that k-point to a 2×2×2 mesh. Charged cells have Kumagai and Oba's correction (Phys. Rev. B 89, 195205), by our own code, with the static permittivity. Band edges are the perfect crystal's in the same functional, a hybrid's from a coarse mesh plus r²SCAN's change to a fine one, and they aren't shifted to the measured gap. As a check of the size, r²SCAN's lowest structures were relaxed again in the large cell. There is no spin–orbit coupling, dispersion term or vibrational energy. Each run's spin is collinear and fixed. Open shells with no net spin were tried only on dangling bonds in a covalent crystal, or where some moments had turned over by themselves. Holes on separate anions were mostly tried only with parallel spins, so their net spin is undecided.", "known_error": "Against 60 measured levels of pairs, most of them in Si and none a deep one in an oxide, this method's HSE06 missed by 0.09 eV on average and by at most 0.42, so close levels or spins may be in the wrong order, and 14 of the 60 came out metastable or at or beyond a band's edge. Against 18 measured binding energies HSE06 missed by 0.21 eV on average and by at most 0.74, nearly always binding too strongly. Other functionals' values weren't checked against measurements. Levels in wide-gap oxides and nitrides are probably less sure, since they move with the share of exact exchange. The large cell moved about 95% of r²SCAN's levels and bindings by 0.09 eV or less, though it tends to move a layered host's further. Searching 61 defects again, with three times the random moves, found a lower state in HSE06 for 5 of them, by 0.2 to 0.5 eV, and at 7 of 183 stable charges.", "definitions": "The two parts are nearest neighbours of their kinds of site, and an interstitial lies beside its partner or on an atom beside it. A binding energy is the separate parts' energy less the pair's, so it's positive where they attract. At a fixed charge the parts share it in the cheapest way that their counted states allow, which may leave a hole (h⁺) or an electron (e⁻) to the crystal. At a given Fermi level each has its own stable charge, and electrons come and go at that level. A neutral defect is the lowest of its neutral state and its charged ones with their carriers given to the crystal, at the band's edge or self-trapped. Each charge has the lowest sites, shape and spin that were found for it, so a level may join states on unlike sites. Levels are thermodynamic. Stable charges, structures and unlabelled values are HSE06's. A level at or just beyond an edge is of a localised state, and may lie inside the real gap, above all where HSE06's is too narrow. Another functional's values are for the same charges, from its own valence band, and may lie outside its own gap. They're left out where no such state was obtained in it, or its lowest isn't counted. A state isn't counted if a carrier has over 30% of its weight spread on the far half of the atoms, so shallow, hydrogen-like levels are missing, and such a donor or acceptor shows as charged across the gap. Nor is one in which the host breaks down at an extreme charge, by joining its anions with more holes than the parts bring or by further atoms leaving their sites, though most that have a milder charge's shape do count, as do most pairs with v_O at +2. Such states weren't searched in full. A state's energy is its cell's less the perfect cell's, with its electrons exchanged at the valence band's top and no reservoir for its atoms. Its nearest atoms are in Å from its middle. An atom's moment is the spin in its share of the cell, which can be a neighbour's dangling bond's. A small v is a vacancy.", "notes_with_values_in_HSE06_unless_they_name_another_method": [], "band_gap_eV": {"HSE06": 0.76, "r2SCAN": 0.41}, "binding_energies": {"at_fixed_charge": [{"reaction": "Be_Ga(-1) + Zn_Ga(-1) → Be_Ga–Zn_Ga(-2)", "binding_eV": {"HSE06": -0.23, "r2SCAN": -0.22, "r2SCAN_in_the_large_cell": -0.22}}], "by_fermi_level_in_HSE06": [{"fermi_level": "the valence band's top", "reaction": "Be_Ga(-1) + Zn_Ga(-1) → Be_Ga–Zn_Ga(-2)", "binding_eV": {"HSE06": -0.23}}, {"fermi_level": "mid-gap", "reaction": "Be_Ga(-1) + Zn_Ga(-1) → Be_Ga–Zn_Ga(-2)", "binding_eV": {"HSE06": -0.23}}, {"fermi_level": "the conduction band's bottom", "reaction": "Be_Ga(-1) + Zn_Ga(-1) → Be_Ga–Zn_Ga(-2)", "binding_eV": {"HSE06": -0.23}}], "between_neutral_defects_in_HSE06": {"binding_eV": {"HSE06": -0.23}, "with_their_carriers_in_the_crystal": ["Be_Ga–Zn_Ga(-2)", "Be_Ga(-1)", "Zn_Ga(-1)"]}, "further_apart_in_r2SCAN": {"charge": -2, "about": "Some pairings beyond nearest neighbours, on the nearest pair's kinds of site, each relaxed once at its spin, with no search. A negative energy means that it's bound more strongly.", "pairings": [{"sites_apart_Å": 6.13, "energy_above_the_nearest_pair_eV": {"r2SCAN": -0.07}}]}}, "stable_charges_in_HSE06": [-2], "charge_transition_levels": [], "parts_alone": {"Be_Ga": {"stable_charges_in_HSE06": [-1], "charge_transition_levels": []}, "Zn_Ga": {"stable_charges_in_HSE06": [-1], "charge_transition_levels": []}}, "states": [{"method": "HSE06, with r²SCAN's change to the finer mesh in its energy", "charge": -2, "stable_for_fermi_levels_eV": [0.0, 0.76], "net_spin_μB": 0, "structure": "One Be lies on a 4-fold site of Ga, with 4 Sb at 2.45 to 2.49 Å. One Zn lies on a 4-fold site of Ga, with 4 Sb at 2.62 to 2.64 Å. Those two atoms are 4.27 Å apart.", "energy_eV": {"HSE06": 4156.765}, "of_which_Kumagai_Oba_correction_eV": 0.326, "nearest_atoms": ["Be -1.51 -1.51 -0.01", "Zn 1.51 1.51 0.01", "Sb -0.08 -0.06 1.37", "Sb -2.95 -2.94 1.39", "Sb -0.08 -2.92 -1.47", "Sb -2.92 -0.07 -1.46", "Sb 3.05 3.07 1.47", "Sb 3.05 0.05 -1.55", "Sb 0.04 3.06 -1.55"]}], "search": {"charges_tried": [-4, -3, -2, -1, 0], "r2SCAN_relaxations_in_the_small_cell": 202, "r2SCAN_relaxations_in_the_main_cell": 5, "HSE06_relaxations": 1}, "host_crystal": {"lattice": "relaxed in r²SCAN", "primitive_cell_Å": ["3.0663 -3.0663 0.0000", "-3.0662 0.0000 -3.0659", "3.0663 3.0663 0.0000"], "atoms_Å": ["Ga 3.0663 3.0663 0.0000", "Sb 1.5332 -1.5332 -1.5330"], "static_permittivity_in_r2SCAN_xx_yy_zz": [16.8, 16.8, 16.8], "supercells": {"small": {"atoms": 64, "nearest_image_Å": 12.3}, "main": {"atoms": 216, "nearest_image_Å": 18.4, "matrix": [[3, 6, 3], [3, 0, 3], [3, 0, -3]], "k_point": [0.23, -0.23, -0.25]}, "large": {"atoms": 384, "nearest_image_Å": 24.5}}}, "run_times": ["search of many r²SCAN relaxations, four at a time, in the small cell, 9 runs (64 atoms): 730 to 2,228 s each on 16 vCPUs (AMD EPYC).", "r²SCAN relaxation, in the main cell, 7 runs: 6 to 12 s each on one H100.", "HSE06 band edges, in the primitive cell (2 atoms): 10 s on 32 vCPUs (AMD EPYC).", "r²SCAN band edges, in the primitive cell, 2 runs (2 atoms): 6 to 26 s each on 32 vCPUs (AMD EPYC).", "HSE06 relaxation, in the main cell, 2 runs: 19 to 24 s each on one H100.", "r²SCAN single point, in the main cell on 2×2×2 k-points, 4 runs: 13 to 14 s each on one H100.", "r²SCAN single point, in the main cell: 6 s on one H100.", "r²SCAN relaxation, in the large cell, 2 runs: 14 to 18 s each on one H100."]}